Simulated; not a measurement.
{"formula": "La2Mn3Sn5", "space_group": "Ibam", "property": "relaxed structure and formation energy", "method": {"name": "r²SCAN", "program": "dft", "known_error": "On magnetic metals in our tests, it missed measured formation enthalpies by 0.08 eV per atom and volumes by 2% on average. Its competing phases and elements may have used any of our builds. Put on one zero, their energies agreed within 0.13 meV per atom in nine of ten, but about one magnetic run in fifty ended in another state."}, "notes": ["The values with spin–orbit coupling rest on a further run, with no atom moved and the spins started along c. All the others leave it out.", "The hull is built from a list of measured and predicted phases of these elements, in the same method. Most of those were relaxed by a learned potential and then loosely by DFT, which in a few left the potential's cell as it was.", "In our tests the cohesive energies of 22 transition metals missed by 0.4 eV per atom on average, and a compound carries its elements' errors in proportion.", "The states at the Fermi level are averaged over about 0.1 eV.", "A label such as Mn1 counts that element's sites, in the structure's order.", "Our list of phases has no other structure of this formula, so none was compared.", "r²SCAN puts grey tin, the reference for Sn, about 0.1 eV per atom too far below white tin, the metal (against the real difference in Mehl et al., arXiv:2010.07168). So a metal's formation energy can be about 0.1 eV too high for each Sn atom, as our fit to measured intermetallics also finds, with a wide scatter. That changes its energy above the hull only where elemental Sn is a competing phase.", "r²SCAN can give a metal moments that are too large, or that the real one lacks, and can choose the wrong order."], "caution": "Some of these results are doubtful; see the notes after them.", "structure": {"cell": {"a": 10.903, "b": 13.676, "c": 6.518}, "sites": [["La", "8j", 0.2327, 0.358, 0], ["Mn", "4a", 0, 0, 0.25], ["Mn", "8j", 0.0858, 0.6438, 0], ["Sn", "4b", 0.5, 0, 0.25], ["Sn", "8g", 0, 0.213, 0.25], ["Sn", "8j", 0.1818, 0.0887, 0]], "relaxed_in": "r²SCAN", "before_relaxation": {"source": "a guess, made by putting other elements into a known structure and scaling its cell", "space_group": "Ibam", "cell": {"a": 10.732, "b": 13.032, "c": 6.552}, "sites": [["La", "8j", 0.2382, 0.3602, 0], ["Mn", "4a", 0, 0, 0.25], ["Mn", "8j", 0.1087, 0.634, 0], ["Sn", "4b", 0.5, 0, 0.25], ["Sn", "8g", 0, 0.2382, 0.25], ["Sn", "8j", 0.1593, 0.0924, 0]]}}, "values": {"formation_energy_eV_per_atom": -0.408, "energy_above_hull_meV_per_atom": 71, "cohesive_energy_eV_per_atom": 3.79, "band_gap_eV": 0.0, "states_at_fermi_level_per_eV_per_atom": 0.51, "unenhanced_sommerfeld_coefficient_mJ_per_K2_per_mol_of_atoms": 1.19, "density_g_per_cm3": 7.08, "volume_Å3_per_atom": 24.3, "magnetic_order": "antiferromagnetic", "kind_of_order_is_decided_in_this_method": true, "net_moment_μB_per_formula_unit": 0.0, "formation_energy_with_spin_orbit_eV_per_atom": -0.409, "band_gap_with_spin_orbit_eV": 0.0, "states_at_fermi_level_with_spin_orbit_per_eV_per_atom": 0.51, "dimensions_of_bonding": 3, "is_polar": false, "nearest_neighbours_Å": {"Mn–Sn": 2.64, "La–Sn": 3.29}, "neighbours": {"La": "10 Sn at 3.29 to 3.72 Å and 4 Mn (1 at 3.47, 1 at 3.54 and 2 at 3.63 Å)", "Mn1": "6 Sn (4 at 2.84 and 2 at 2.91 Å) and 2 Mn at 3.26 Å", "Mn2": "5 Sn (1 at 2.64, 2 at 2.71 and 2 at 2.72 Å) and 4 La (1 at 3.47, 1 at 3.54 and 2 at 3.63 Å)", "Sn1": "4 Mn at 2.72 Å, 2 Sn at 3.26 Å and 4 La at 3.59 Å", "Sn2": "3 Mn (2 at 2.71 and 1 at 2.91 Å), 4 Sn (2 at 3.08 and 2 at 3.26 Å) and 4 La (2 at 3.48 and 2 at 3.61 Å)", "Sn3": "3 Mn (1 at 2.64 and 2 at 2.84 Å), 2 Sn at 3.08 Å and 4 La (1 at 3.29, 2 at 3.47 and 1 at 3.72 Å)"}, "lowest_mixture_of_other_formulas": [{"formula": "La3MnSn6", "space_group": "Cmcm", "share_of_atoms": 0.667, "formation_energy_eV_per_atom": -0.69, "structure_is_from": "our own calculations"}, {"formula": "Mn3Sn", "space_group": "Pm-3m", "share_of_atoms": 0.222, "formation_energy_eV_per_atom": -0.056, "structure_is_by_analogy": true}, {"formula": "Mn3Sn2", "space_group": "Pnma", "share_of_atoms": 0.111, "formation_energy_eV_per_atom": -0.062, "structure_is_from": "the Materials Project"}], "energy_above_that_mixture_meV_per_atom": 71}, "notes_on_the_results": {"notes": ["DFT reaches this structure both by itself and after a learned potential has taken the relaxation's first steps. No distortion of lower symmetry was looked for, except any that an order of spins or orbitals brings, so the crystal may be unstable against one.", "The formation energy is relative to double hcp La, antiferromagnetic δ-Mn (lower in r²SCAN than its usual form) and grey Sn.", "The Mn₃Sn in the mixture lies 17 meV per atom below a measured form, which is in space group P6_3/mmc (COD 1522909).", "A non-collinear magnetic order, of which none was calculated, is likely to be lower.", "In its magnetic order, a distortion shifts atoms by up to 0.02 Å, which is averaged out in the structure that is given."]}, "run_times": {"relaxation_and_ground_state": ["The learned potential PET-OMat, first guess at the structure, which DFT may not use (20 atoms): 8 s on 4 vCPUs (Intel Xeon).", "r²SCAN single point, 2 runs (20 atoms, 24 k-points, spin-polarised): 35 to 55 s each on 4 vCPUs (Intel Xeon).", "r²SCAN single point, 28 runs (spin-polarised): from 11 s (20 atoms, 108 k-points, light settings) to 4.6 min (40 atoms, 128 k-points) on 16 vCPUs, summing to 27 min.", "r²SCAN relaxation, 6 runs (spin-polarised): from 22 s (20 atoms, 32 k-points, 6 steps) to 3.0 min (40 atoms, 54 k-points, 5 steps) on 16 vCPUs (Intel Xeon), summing to 10 min.", "r²SCAN single point with band energies (40 atoms, 128 k-points, bands at 84 k-points, spin-polarised): 5.2 min on 16 vCPUs (AMD EPYC).", "r²SCAN single point with density of states (40 atoms, 45 k-points, 360-point k-mesh for the density of states, spin-polarised): 2.9 min on 16 vCPUs (Intel Xeon).", "r²SCAN+SOC single point with density of states (40 atoms, 45 k-points, 360-point k-mesh for the density of states): 11 min on 16 vCPUs (Intel Xeon).", "Together these used 15 vCPU-hours."]}}